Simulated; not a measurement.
{"formula": "Ba2MgPt4Ge3", "space_group": "P-4m2", "property": "orbital make-up of the electronic states", "method": {"name": "r²SCAN, with Löwdin's projections of the states", "program": "our DFT code", "known_error": "In our tests on 61 crystals, our DFT code and VASP agreed within 0.05 eV on a centre and 1 point on a share nine times in ten, but another choice of orbitals often changes a share by 10 to 60% of itself, and typically moves a centre by 0.1 eV, or by 0.3 for an early metal's d and 0.7 for a metal's p."}, "notes": ["Our DFT code projects the states on free atoms' orbitals, made orthogonal by Löwdin's method, and our own script averages over energy, so counts and shares are approximate.", "A shell's centre is the mean energy of the middle 80% of its filled states, over all its element's atoms, and its marks are the means around their 10% and 90% points. Its count includes its share of the bonds, so a formally empty shell has one too.", "Energies are from the Fermi level, and states are counted down to −12 eV, or −17 for Ba 5p, Ge 4s and Ge 4p. A shell may have gaps between its marks, so its centre is a mean and needn't be a level. Weight in a distant band can pull a mark far out, and the centre too.", "Densities of states are of both spins, and are converged to about 5%, except beside narrow peaks and in dips. Those at the Fermi level are averaged over about 0.1 eV, so beside a steep edge they take in its tail.", "The rest of the states lies in shells that aren't named, such as most elements' outer s, or in no orbital, as between the atoms. Most metals' empty p shells aren't projected on, so their neighbours' counts and shares take in part of that weight.", "The empty d shell of Ba is projected on for the shares, and not for the counts.", "The d shell of Ba is wide enough to take in part of the neighbours' states, so its weight at the Fermi level can be too high.", "These states are calculated without spin–orbit coupling, which would split Ba 5p and Pt 5d."], "values": {"filled_shells": {"Ba 5p": {"electrons_per_atom": 6.0, "centre_eV": -13.27, "lower_mark_eV": -13.5, "upper_mark_eV": -11.8}, "Pt 5d": {"electrons_per_atom": 9.2, "centre_eV": -3.39, "lower_mark_eV": -4.9, "upper_mark_eV": -1.9}, "Ge 4s": {"electrons_per_atom": 1.6, "centre_eV": -8.76, "lower_mark_eV": -10.3, "upper_mark_eV": -2.4}, "Ge 4p": {"electrons_per_atom": 3.1, "centre_eV": -3.44, "lower_mark_eV": -6.1, "upper_mark_eV": -0.4}}, "states_at_the_fermi_level_per_eV_per_atom": 0.59, "mean_states_per_eV_per_atom_in_ranges_from_the_fermi_level": {"−1.5 to 0 eV": 0.45, "−0.3 to 0 eV": 0.56, "0 to 0.3 eV": 0.54, "0 to 1.5 eV": 0.44}, "shares_at_the_fermi_level_percent": {"Ge 4p": 38, "Pt 5d": 25, "Ba 5d": 22, "Ge 4s": 3, "the rest": 13}, "states_at_the_fermi_level_per_eV_per_atom_of_its_element": {"Ba 5d": 0.65, "Pt 5d": 0.37, "Ge 4s": 0.051, "Ge 4p": 0.74}}, "structure": {"cell": {"a": 4.494, "c": 10.479}, "sites": [["Ba", "2g", 0, 0.5, 0.2522], ["Mg", "1a", 0, 0, 0], ["Pt", "1c", 0.5, 0.5, 0.5], ["Pt", "1d", 0, 0, 0.5], ["Pt", "2g", 0, 0.5, 0.8682], ["Ge", "1b", 0.5, 0.5, 0], ["Ge", "2g", 0, 0.5, 0.6187]], "relaxed_in": "r²SCAN", "starting_structure": "a calculated one from the Alexandria database"}, "ground_state": {"method": "r²SCAN", "program": "our DFT code", "energy_above_hull_meV_per_atom": 97, "magnetic_order": "none"}, "notes_on_the_results": {"notes": ["Within 1.5 eV of the Fermi level the density of states, per eV and atom and averaged over about 0.1 eV, is highest (0.63) at −0.65 eV. Within 1.5 eV of the Fermi level it is lowest (0.27) at −1.15 eV."]}, "run_times": {"this_property": ["Our DFT code, r²SCAN single point with density of states, 2 runs (10 atoms, 256 k-points, 1,575-point k-mesh for the density of states): 28 to 37 s each on 16 vCPUs (AMD EPYC).", "Of these, the runs added for the analysis of the shells (methods run: r²SCAN) used 9.9 vCPU-minutes.", "Of these, the runs added for the analysis of the Fermi level (methods run: r²SCAN) used 7.5 vCPU-minutes.", "A calculation may also rest on runs that weren't added for it."]}}